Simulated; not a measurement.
{"formula": "SiC", "space_group": "F-43m", "property": "sound speeds, the Debye temperature, and rough estimates of the thermal conductivity", "method": {"name": "Christoffel's equation for sound, starting from the crystal as relaxed in PBE+D3", "program": "dft", "run_in": "PBE+D3", "by_quantity": ["Debye temperature, longitudinal speed of sound, transverse speed of sound: PBE+D3, from the elastic constants"], "in_general": "The elastic constants, from strained cells in the ground state's own method, give the speeds and the Debye temperature. Cahill's model gives the conductivity of a glass, and Slack's formula a rough one for the crystal, with no scattering calculated and the anharmonicity guessed from Poisson's ratio. In our test on 51 measured crystals, with r²SCAN's elastic constants, Slack's was typically off by a factor of 2.6, either way. The ground state's own program gives the stresses. Our own scripts fit the elastic constants to them, and apply the published formulas."}, "structure": {"cell": {"a": 4.349}, "sites": [["Si", "4a", 0, 0, 0], ["C", "4c", 0.25, 0.25, 0.25]], "relaxed_in": "PBE+D3", "starting_structure": "a measured one from the Crystallography Open Database"}, "values": {"longitudinal_sound_speed_of_a_polycrystal_in_km/s": 12.12, "shear_sound_speed_of_a_polycrystal_in_km/s": 7.67, "Debye_mean_of_the_sound_speeds_in_km/s": 8.35, "highest_sound_speed_in_any_direction_in_km/s": 13.06, "lowest_sound_speed_in_any_direction_in_km/s": 6.3, "acoustic_impedance_of_a_polycrystal_in_MRayl": 39.2, "Debye_temperature_from_the_elastic_constants_in_K": 1144, "least_lattice_thermal_conductivity_at_300_K_by_Cahill's_model_in_W/(m_K)": 1.72, "lattice_thermal_conductivity_at_300_K_by_Slack's_formula_in_W/(m_K)": 338.2}, "notes_on_the_results": {"notes": ["Sound, from the elastic constants by the DFT code's PBE+D3: in a polycrystal 12.12 km/s lengthwise and 7.67 in shear, from a bulk modulus of 222 GPa, a shear modulus of 191 GPa and a density of 3.24 g/cm³. Its acoustic impedance is 39.2 MRayl.", "The three waves' speeds in km/s are 11.01, 8.76 and 8.76 along a. Over all directions they range from 6.30 to 13.06.", "Debye temperature: 1144 K, from a mean speed of 8.35 km/s, which is over the single crystal's directions and weights the slowest waves most.", "Cahill's model gives 1.72 W/(m K) at 300 K for the conductivity that its lattice would have as a glass, which is roughly the least that it could have.", "Slack's formula gives 340 W/(m K) at 300 K, for 2 atoms in the primitive cell and a Grüneisen parameter of 1.16, which is only guessed from Poisson's ratio, 0.17. No scattering of phonons was calculated."]}, "run_times": {"this_calculation": ["PBE+D3 relaxation in a fixed cell for the elastic constants, 2 runs (2 atoms, 10×10×10 k-mesh, 3 steps): 2 s each on 4 vCPUs (AMD EPYC)."]}}